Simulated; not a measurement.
{"formula": "Na6CaI8", "space_group": "Fm-3m", "property": "orbital make-up of the electronic states", "method": {"name": "r²SCAN+rVV10, with Löwdin's projections of the states", "program": "our DFT code", "known_error": "In our tests on 61 crystals, our DFT code and VASP agreed within 0.05 eV on a centre and 1 point on a share nine times in ten, but another choice of orbitals often changes a share by 10 to 60% of itself, and typically moves a centre by 0.1 eV, or by 0.3 for an early metal's d and 0.7 for a metal's p."}, "notes": ["Our DFT code projects the states on free atoms' orbitals, made orthogonal by Löwdin's method, and our own script averages over energy, so counts and shares are approximate.", "A shell's centre is the mean energy of the middle 80% of its filled states, over all its element's atoms, and its marks are the means around their 10% and 90% points. Its count includes its share of the bonds, so a formally empty shell has one too.", "Energies are from the valence-band top, and states are counted down to −17 eV. A shell may have gaps between its marks, so its centre is a mean and needn't be a level. Weight in a distant band can pull a mark far out, and the centre too.", "The shares of the highest filled and the lowest empty state are means over any states that are degenerate with them. Those within 0.3 eV can differ, since a flatter band nearby can outweigh that state.", "The empty d shell of Ca is projected on for the shares, and not for the counts.", "The d shell of Ca is wide enough to take in part of the neighbours' states, so its weight in the filled states can be too high.", "These states are calculated without spin–orbit coupling, which would split I 5p.", "The remaining notes are on the crystal's structure and ground state.", "The gap of a halide in r²SCAN+rVV10 is typically 25 to 35% too narrow, by our tests.", "With spin–orbit coupling a gap in r²SCAN+rVV10 is usually too narrow, so it needn't be nearer the real one than the gap without."], "caution": "Some of these results are doubtful; see the notes after them.", "values": {"filled_shells": {"I 5p": {"electrons_per_atom": 5.7, "centre_eV": -1.0, "lower_mark_eV": -2.0, "upper_mark_eV": -0.3}}, "shares_within_0.3_eV_of_the_valence_band_top_percent": {"I 5p": 99, "the rest": 1}, "shares_within_0.3_eV_of_the_conduction_band_bottom_percent": {"Ca 3d": 4, "I 5p": 3, "the rest": 93}, "shares_of_the_highest_filled_state_percent": {"I 5p": 100}, "shares_of_the_lowest_empty_state_percent": {"the rest": 100}}, "structure": {"cell": {"a": 12.767}, "sites": [["Na", "24d", 0, 0.25, 0.25], ["Ca", "4a", 0, 0, 0], ["I", "8c", 0.25, 0.25, 0.25], ["I", "24e", 0.2459, 0, 0]], "relaxed_in": "r²SCAN+rVV10", "starting_structure": "a calculated one from the Alexandria database"}, "ground_state": {"method": "r²SCAN+rVV10", "program": "our DFT code", "energy_above_hull_meV_per_atom": 1, "magnetic_order": "none"}, "notes_on_the_results": {"notes": ["The rest of the states lies in shells that aren't named, such as most elements' outer s, or in no orbital, as between the atoms. At the conduction-band bottom it is so large that the named shells are a poor description. Most metals' empty p shells aren't projected on, so their neighbours' counts and shares take in part of that weight."]}, "run_times": {"this_property": ["Our DFT code, r²SCAN+rVV10 single point with density of states, 2 runs (15 atoms, 4×4×4 k-mesh, 8×8×8 k-mesh for the density of states): 24 to 29 s each on 16 vCPUs (Intel Xeon).", "Of these, the runs added for the analysis of the shells (methods run: r²SCAN+rVV10) used 6.4 vCPU-minutes.", "Of these, the runs added for the analysis of the band edges (methods run: r²SCAN+rVV10) used 7.7 vCPU-minutes.", "A calculation may also rest on runs that weren't added for it."]}}